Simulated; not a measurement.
{"formula": "InTi3Se6", "space_group": "R-3", "property": "orbital make-up of the electronic states", "method": {"name": "r²SCAN+rVV10, with Löwdin's projections of the states", "program": "our DFT code", "known_error": "In our tests on 61 crystals, our DFT code and VASP agreed within 0.05 eV on a centre and 1 point on a share nine times in ten, but another choice of orbitals often changes a share by 10 to 60% of itself, and typically moves a centre by 0.1 eV, or by 0.3 for an early metal's d and 0.7 for a metal's p."}, "notes": ["Our DFT code projects the states on free atoms' orbitals, made orthogonal by Löwdin's method, and our own script averages over energy, so counts and shares are approximate.", "A shell's centre is the mean energy of the middle 80% of its filled states, over all its element's atoms, and its marks are the means around their 10% and 90% points. Its count includes its share of the bonds, so a formally empty shell has one too.", "Energies are from the Fermi level, and states are counted down to −17 eV. A shell may have gaps between its marks, so its centre is a mean and needn't be a level. Weight in a distant band can pull a mark far out, and the centre too.", "Densities of states are of both spins, and are converged to about 5%, except beside narrow peaks and in dips. Those at the Fermi level are averaged over about 0.1 eV, so beside a steep edge they take in its tail.", "The rest of the states lies in shells that aren't named, such as most elements' outer s, or in no orbital, as between the atoms. Most metals' empty p shells aren't projected on, so their neighbours' counts and shares take in part of that weight.", "These states are calculated without spin–orbit coupling, which would split In 5p and Se 4p."], "structure": {"cell": {"a": 6.165, "c": 23.249}, "sites": [["In", "3a", 0, 0, 0], ["Ti", "3b", 0, 0, 0.5], ["Ti", "6c", 0, 0, 0.1678], ["Se", "18f", 0.0004, 0.3326, 0.4341]], "relaxed_in": "r²SCAN+rVV10", "starting_structure": "a calculated one from the Open Quantum Materials Database"}, "values": {"filled_shells": {"In 5s": {"electrons_per_atom": 1.8, "centre_eV": -3.54, "lower_mark_eV": -6.2, "upper_mark_eV": -0.8}, "In 5p": {"electrons_per_atom": 1.0, "centre_eV": null, "lower_mark_eV": null, "upper_mark_eV": -1.9}, "Ti 3d": {"electrons_per_atom": 2.7, "centre_eV": -3.03, "lower_mark_eV": null, "upper_mark_eV": -0.6}, "Se 4p": {"electrons_per_atom": 4.5, "centre_eV": -3.38, "lower_mark_eV": -5.2, "upper_mark_eV": -1.6}}, "states_at_the_fermi_level_per_eV_per_atom": 0.42, "mean_states_per_eV_per_atom_in_ranges_from_the_fermi_level": {"−1.5 to 0 eV": 0.29, "−0.3 to 0 eV": 0.35, "0 to 0.3 eV": 0.56, "0 to 1.5 eV": 1.03}, "shares_at_the_fermi_level_percent": {"Ti 3d": 79, "Se 4p": 13, "In 5p": 3, "In 5s": 1, "the rest": 4}, "states_at_the_fermi_level_per_eV_per_atom_of_its_element": {"In 5s": 0.048, "In 5p": 0.14, "Ti 3d": 1.09, "Se 4p": 0.09}}, "ground_state": {"method": "r²SCAN+rVV10", "program": "our DFT code", "energy_above_hull_meV_per_atom": 52, "magnetic_order": "none"}, "notes_on_the_results": {"notes": ["Part of In 5p lies far down, among the s bands, which pull its lower mark down to −13.7 eV, and can pull its centre too, which comes out at −5.84 eV, so neither is given as a value.", "Part of Ti 3d lies far down, among the s bands, which pull its lower mark down to −7.2 eV, so that isn't given as a value.", "Within 1.5 eV of the Fermi level the density of states, per eV and atom and averaged over about 0.1 eV, is highest (1.96) at +1.15 eV. Within 1.5 eV of the Fermi level it is lowest (0.14) at −0.45 eV."]}, "run_times": {"this_property": ["Our DFT code, r²SCAN+rVV10 single point with density of states (10 atoms, 7×7×7 k-mesh, 13×13×13 k-mesh for the density of states): 49 s on 16 vCPUs (AMD EPYC)."]}}